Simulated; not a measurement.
{"formula": "Ba2V4Te3O18", "space_group": "C2/c", "property": "an insulator's quasiparticle gap, with spin–orbit coupling", "method": {"name": "G₀W₀ with spin–orbit coupling, starting from the crystal as relaxed in r²SCAN", "program": "dft", "run_in": "G₀W₀ with spin–orbit coupling", "as_run": ["G₀W₀ from r²SCAN, by the DFT code, on the structure that r²SCAN relaxed in the DFT code, with the screening's full dependence on frequency and without phonons. Each band edge is then moved as spin–orbit coupling moves it in r²SCAN."], "by_quantity": ["band gap, least direct gap: G₀W₀ from r²SCAN, plus r²SCAN's shift by spin–orbit coupling"], "in_general": "One step of many-body perturbation theory corrects the band edges, usually r²SCAN's. With elements beyond Ni, each then moves as spin–orbit coupling moves it in r²SCAN. Excitons and phonons are left out. On 23 heavy-atom crystals it missed measured gaps by 0.2 eV on average and 0.9 at worst, mostly too wide. Beyond those, CsF's was 0.8 too narrow. Those tests extrapolated the basis, where this calculation takes the DFT code's correction for it, and their errors needn't hold where compact d or f levels form a band edge. The DFT code calculates the quasiparticle levels, and r²SCAN's with and without the coupling. Our own scripts extrapolate the first in k-points, apply the DFT code's correction for the incomplete basis, interpolate them onto the crystal's denser bands, and add the coupling's effect.", "caveats": ["No parameter was fitted to measurement, but r²SCAN is G₀W₀'s usual start here because it came nearest to measured gaps in tests, which may have included this crystal."]}, "notes": ["G₀W₀ from r²SCAN, by the DFT code, on the structure that r²SCAN relaxed in the DFT code, with the screening's full dependence on frequency and without phonons. Each band edge is then moved as spin–orbit coupling moves it in r²SCAN."], "caution": "Some of these results are doubtful; see the notes after them.", "structure": {"cell": {"a": 19.897, "b": 5.672, "c": 14.824, "beta": 99.09}, "sites": [["Ba", "8f", 0.1648, 0.0761, 0.2937], ["V", "8f", 0.0169, 0.1014, 0.101], ["V", "8f", 0.2264, 0.0269, 0.0881], ["Te", "4e", 0, 0.635, 0.25], ["Te", "8f", 0.1102, 0.3965, 0.9681], ["O", "8f", 0.0264, 0.1814, 0.9822], ["O", "8f", 0.0442, 0.1438, 0.6848], ["O", "8f", 0.054, 0.2205, 0.3764], ["O", "8f", 0.0793, 0.278, 0.1483], ["O", "8f", 0.0909, 0.3157, 0.843], ["O", "8f", 0.167, 0.1209, 0.9872], ["O", "8f", 0.1962, 0.1863, 0.6443], ["O", "8f", 0.1942, 0.4258, 0.4359], ["O", "8f", 0.2371, 0.252, 0.1593]], "relaxed_in": "r²SCAN", "starting_structure": "a measured one from the Crystallography Open Database"}, "values": {"band_gap_by_G₀W₀_plus_r²SCAN's_shift_by_spin–orbit_coupling_in_eV": 4.71, "least_direct_gap_by_G₀W₀_plus_r²SCAN's_shift_by_spin–orbit_coupling_in_eV": 4.73, "excess_of_the_least_direct_gap_over_the_band_gap_by_G₀W₀_plus_r²SCAN's_shift_by_spin–orbit_coupling_in_eV": 0.02}, "notes_on_the_results": {"notes": ["Band gap in G₀W₀, with spin–orbit coupling: 4.71 eV, indirect, from the zone-boundary point k = (1, 0, 0) to Γ. The least direct gap is 4.73 eV, at the zone-boundary point k = (0.5, 0.5, 0). Other k-points, in another valley or along a flat band, lie so near an edge in energy that whether the gap is direct is too close to tell. Taken at face value, the valence band is about as high at the zone-boundary point k = (0.5, 0.5, 0) as at the zone-boundary point k = (1, 0, 0), and the conduction band is 0.02 eV higher at the zone-boundary point k = (0.5, 0.5, 0) than at Γ. Here k is in the reciprocal axes of the conventional cell. Without the coupling the band gap is 4.72 eV. The steps and the error that follow are of that gap.", "In r²SCAN, G₀W₀'s two edge states lie 3.21 eV apart. With bare exact exchange in place of r²SCAN's exchange and correlation they would lie 13.9 eV apart, so screening takes back 9.2 eV. The quasiparticles' weights Z are 0.76 at the top and 0.74 at the bottom.", "Convergence: 10 k-points, with the screening and the empty bands cut off at 100 eV, give an unconverged 4.96 eV between the final edge states. Extrapolating the mesh, from 3 and 10 points, changes that by −0.01 eV. The DFT code's own correction for the incomplete basis, taken from two further runs on that finer mesh, one without it and one with it and with the program's own choice of bands and screening cutoff, changes those states' separation by −0.23 eV. The numerical error is about ±0.25 eV, mostly from the basis. That error's share from the basis isn't measured for this crystal, but is taken as 40% of the correction, and at least 0.25 eV.", "The compact d levels of V converge very slowly with the basis in GW, so where they form a band edge, the gap rests on the DFT code's correction for that basis, and may be off by a few tenths of an eV. But its accuracy isn't established for V, where the error may be larger."], "on_the_method": {"caveats": ["The compact d levels of V converge very slowly with the basis in GW, so where they form a band edge, the gap rests on the DFT code's correction for that basis, and may be off by a few tenths of an eV. But its accuracy isn't established for V, where the error may be larger.", "The numerical error is about ±0.25 eV, mostly from the basis. That error's share from the basis isn't measured for this crystal, but is taken as 40% of the correction, and at least 0.25 eV."], "uncertainty_of_the_calculation": {"band gap": "0.25 eV"}}}, "run_times": {"this_calculation": ["G₀W₀@r²SCAN quasiparticle energies with their ground state (54 atoms, 3 k-points, 2,104 bands, 100 eV screening cutoff): 41 s on 16 vCPUs (AMD EPYC).", "G₀W₀@r²SCAN quasiparticle energies with their ground state (54 atoms, 10 k-points, 2,104 bands, 100 eV screening cutoff): 3.3 min on 60 vCPUs (AMD EPYC).", "G₀W₀@r²SCAN quasiparticle energies without the basis correction, with their ground state (54 atoms, 10 k-points, 2,104 bands, 100 eV screening cutoff): 4.4 min on 60 vCPUs (Intel Xeon).", "G₀W₀@r²SCAN quasiparticle energies with the basis correction, with their ground state (54 atoms, 10 k-points, 1,326 bands, 100 eV screening cutoff): 4.1 min on 60 vCPUs (Intel Xeon).", "r²SCAN single point with band energies, 2 runs (54 atoms, 15 k-points, bands at 1 k-point): 31 to 34 s each on 16 vCPUs (Intel Xeon).", "r²SCAN+SOC single point with band energies (54 atoms, 15 k-points, with a search for the band edges over many further k-points): 73 s on 16 vCPUs (AMD EPYC).", "Together these used 13 vCPU-hours."]}}